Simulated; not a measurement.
{"formula": "La6NiIr2Pt", "space_group": "R3", "property": "relaxed structure and formation energy", "method": {"name": "r²SCAN", "program": "our DFT code", "known_error": "On alloys and other crystals with few anions or none in our tests, it missed measured formation enthalpies by 0.05 eV per atom and volumes by 1.5% on average. Its competing phases and elements may have used any of our builds. Put on one zero, their energies agreed within 0.13 meV per atom in nine of ten, but about one magnetic run in fifty ended in another state."}, "notes": ["A learned potential took the relaxation's first steps, and DFT finished it. No distortion of lower symmetry was looked for, except any that an order of spins or orbitals brings, so the crystal may be unstable against one.", "The values with spin–orbit coupling rest on a further run, with no atom moved. All the others leave it out. In our tests on six compounds, our DFT code and VASP differed by 0.01 eV per atom on average in the coupling's effect on the formation energy.", "The hull is built from a list of measured and predicted phases of these elements, in the same method. Most of those were relaxed by a learned potential and then loosely by DFT, which in a few left the potential's cell as it was.", "In our tests the cohesive energies of 22 transition metals missed by 0.4 eV per atom on average, and a compound carries its elements' errors in proportion.", "The states at the Fermi level are averaged over about 0.1 eV.", "A label such as La1 counts that element's sites, in the structure's order.", "The formation energy is relative to double hcp La, ferromagnetic fcc Ni, fcc Ir and fcc Pt.", "Our list of phases has no other structure of this formula, so none was compared."], "structure": {"cell": {"a": 7.211, "c": 19.947}, "sites": [["La", "9b", 0.0007, 0.3423, 0], ["La", "9b", 0.0089, 0.6702, 0.5011], ["Ni", "3a", 0, 0, 0.5762], ["Ir", "3a", 0, 0, 0.4204], ["Ir", "3a", 0, 0, 0.9219], ["Pt", "3a", 0, 0, 0.0816]], "relaxed_in": "r²SCAN", "before_relaxation": {"source": "a calculated one from the Alexandria database", "space_group": "R3", "cell": {"a": 7.237, "c": 20.029}, "sites": [["La", "9b", 0.0013, 0.3402, 0], ["La", "9b", 0.0084, 0.6719, 0.5012], ["Ni", "3a", 0, 0, 0.5792], ["Ir", "3a", 0, 0, 0.4189], ["Ir", "3a", 0, 0, 0.9205], ["Pt", "3a", 0, 0, 0.0829]]}}, "values": {"formation_energy_eV_per_atom": -0.663, "energy_above_hull_meV_per_atom": 55, "cohesive_energy_eV_per_atom": 5.48, "band_gap_eV": 0.0, "states_at_fermi_level_per_eV_per_atom": 0.71, "unenhanced_sommerfeld_coefficient_mJ_per_K2_per_mol_of_atoms": 1.68, "density_g_per_cm3": 8.16, "volume_Å3_per_atom": 29.94, "magnetic_order": "none", "formation_energy_with_spin_orbit_eV_per_atom": -0.637, "band_gap_with_spin_orbit_eV": 0.0, "states_at_fermi_level_with_spin_orbit_per_eV_per_atom": 0.73, "dimensions_of_bonding": 3, "is_polar": true, "nearest_neighbours_Å": {"La–Ni": 2.84, "La–Ir": 2.9, "La–Pt": 2.95}, "neighbours": {"La1": "2 Ir at 2.92 and 2.94 Å, 1 Pt at 2.95 Å and 1 Ni at 2.98 Å", "La2": "1 Ni at 2.84 Å, 2 Ir at 2.90 and 2.93 Å and 1 Pt at 2.99 Å", "Ni": "6 La (3 at 2.84 and 3 at 2.98 Å) and 1 Ir at 3.11 Å", "Ir1": "6 La (3 at 2.90 and 3 at 2.94 Å) and 1 Ni at 3.11 Å", "Ir2": "6 La (3 at 2.92 and 3 at 2.93 Å) and 1 Pt at 3.18 Å", "Pt": "6 La (3 at 2.95 and 3 at 2.99 Å) and 1 Ir at 3.18 Å"}, "lowest_mixture_of_other_formulas": [{"formula": "La2Ir", "space_group": "Pnma", "share_of_atoms": 0.6, "formation_energy_eV_per_atom": -0.685, "structure_is_from": "Alexandria"}, {"formula": "La4Pt3", "space_group": "R-3c", "share_of_atoms": 0.233, "formation_energy_eV_per_atom": -1.126, "structure_is_from": "Alexandria"}, {"formula": "La7Ni16", "space_group": "I-42m", "share_of_atoms": 0.085, "formation_energy_eV_per_atom": -0.278, "structure_is_from": "the Materials Project"}, {"formula": "LaNi", "space_group": "Cmcm", "share_of_atoms": 0.082, "formation_energy_eV_per_atom": -0.264, "structure_is_from": "the Materials Project"}], "energy_above_that_mixture_meV_per_atom": 55}, "notes_on_the_results": {"notes": ["No lower state came from starting with parallel or opposed spins."]}, "run_times": {"relaxation_and_ground_state": ["The learned potential PET-OMat, first guess at the structure, which DFT may not use (10 atoms): 9 s on 4 vCPUs (AMD EPYC).", "Our DFT code, r²SCAN single point, 7 runs (10 atoms): from 17 s (5×5×5 k-mesh, light settings) to 44 s (5×5×5 k-mesh, spin-polarised, light settings) on 4 vCPUs, summing to 3.8 min.", "Our DFT code, r²SCAN single point, 5 runs: from 17 s (10 atoms, 7×7×7 k-mesh) to 32 s (10 atoms, 5×5×5 k-mesh, spin-polarised, light settings) on 16 vCPUs (AMD EPYC), summing to 2.2 min.", "Our DFT code, r²SCAN relaxation (10 atoms, 5×5×5 k-mesh, 8 steps): 25 s on 16 vCPUs (AMD EPYC).", "Our DFT code, r²SCAN single point with band energies (10 atoms, 196 k-points, bands at 145 k-points): 22 s on 16 vCPUs (AMD EPYC).", "Our DFT code, r²SCAN single point with density of states (10 atoms, 4×4×4 k-mesh, 8×8×8 k-mesh for the density of states): 14 s on 16 vCPUs (AMD EPYC).", "Our DFT code, r²SCAN+SOC single point with density of states (10 atoms, 4×4×4 k-mesh, 8×8×8 k-mesh for the density of states): 65 s on 16 vCPUs (AMD EPYC).", "Together these used 84 vCPU-minutes."]}}